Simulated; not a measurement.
{"formula": "YPoI", "space_group": "Pmmn", "property": "electric field gradients and quadrupole couplings", "method": {"name": "r²SCAN+rVV10", "program": "dft", "known_error": "In our tests on 74 crystals, 83 quadrupole couplings of various elements lay typically 10% from the measured ones, and within 25% four times in five, though small ones can be far off."}, "notes": ["The gradients are for atoms at rest. Vzz is the tensor's principal value of largest size. A coupling is the size of eQVzz/h, for the isotope's tabulated quadrupole moment Q (Stone, IAEA, INDC(NDS)-0833, 2021).", "Spin–orbit coupling is left out, which can move the gradients at and beside Po and I. In our tests it moved some heavy elements' by next to nothing, and Bi's in Bi₂Se₃ by over half.", "We haven't compared a gradient at Po with measurement, so the known error doesn't cover it.", "The remaining notes are on the crystal's structure and ground state.", "Nearly all the compounds of Po from which the hull is built are copies of like elements' compounds, so a missing competing phase is likelier than usual.", "The ground state's two gaps alone don't show whether spin–orbit coupling has inverted the bands.", "Without spin–orbit coupling, the gap in r²SCAN+rVV10 of a compound of Pb, Bi or Po can be far wider than the real one, as it is in PbTe and Bi₂Te₃.", "With spin–orbit coupling a gap in r²SCAN+rVV10 is usually too narrow, unless the bands are inverted, so it needn't be nearer the real one than the gap without."], "structure": {"origin_choice": 2, "cell": {"a": 4.35, "b": 6.254, "c": 8.656}, "sites": [["Y", "2a", 0.25, 0.25, 0.1328], ["Po", "2b", 0.25, 0.75, 0.1316], ["I", "2b", 0.25, 0.75, 0.6219]], "relaxed_in": "r²SCAN+rVV10", "starting_structure": "a guess, made by putting other elements into another crystal's structure, with its cell estimated from like compounds, by learned potentials and a fit to DFT's volumes"}, "values": {"sites": {"Y": {"Vzz_1e21_V_per_m2": 2.81, "asymmetry": 0.18}, "Po": {"Vzz_1e21_V_per_m2": 7.47, "asymmetry": 0.63}, "I": {"Vzz_1e21_V_per_m2": -16.0, "asymmetry": 0.19, "Vzz_axis": "along b", "isotope": "127I", "quadrupole_coupling_size_MHz": 266, "highest_NQR_line_MHz": 79.3}}}, "ground_state": {"method": "r²SCAN+rVV10", "program": "dft", "energy_above_hull_meV_per_atom": 10, "magnetic_order": "none"}, "notes_on_the_results": {"notes": ["By Löwdin's projections, I's p orbital along the axis of Vzz holds 1.85 electrons, and the two across it 1.74 each on average. These counts move charge from anions to cations, so they compare only between sites with like neighbours, and to about 0.03 electron. In our tests an imbalance of under 0.2 electron followed the gradient poorly."]}, "run_times": {"this_property": ["r²SCAN+rVV10 single point with electric field gradients (6 atoms, 144 k-points): 26 s on 4 vCPUs (Intel Xeon).", "r²SCAN+rVV10 single point (6 atoms, 144 k-points): 35 s on 4 vCPUs (Intel Xeon).", "Together these used 4.1 vCPU-minutes."]}}